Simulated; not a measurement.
{"formula": "Li3GdSb2", "space_group": "P-3m1", "property": "lattice thermal conductivity", "of": {"temperature_K": 300}, "method": {"name": "the phonons' Boltzmann equation with three-phonon, four-phonon and isotope scattering but none by spins, and wave-like tunnelling between branches, on forces from r²SCAN", "program": "The DFT code, phono3py 4.13 and FourPhonon 1.3, with our own scripts for the force constants", "known_error": "In our test of r²SCAN near 300 K on 44 crystals that are bonded in three dimensions, it lay typically 13% above single crystals' measured values and 50% above polycrystals', and one in ten was off by a factor of 2. None of those was a metal or a magnet, or held hydrogen."}, "notes": ["The crystal is taken as perfectly ordered, and any mixing of its elements on one kind of site, as in a solid solution, would usually lower the conductivity, and greatly if their masses differ widely.", "The conductivity is a mean over directions, for the perfect lattice as it is at 0 K, whether or not that survives to this temperature.", "The force constants were fitted to the forces in 62 randomly displaced supercells, without the long-range forces of Born charges, for which the crystal's gap in r²SCAN is too narrow.", "The strongest bonds set the cubic forces' share, which says little of a loosely held atom.", "The carriers' medians are weighted by the heat that each mode carries, and that of the free path needn't be the product of the other two. These medians follow whichever modes still carry the heat, so more scattering can raise them.", "Branches are counted from the lowest at each wavevector.", "The phonons' mesh has 2,025 wavevectors, and a listed mode's share of the heat is that of all its equivalent wavevectors together. The modes nearest Γ also stand for the longer waves that the mesh misses, so their shares, and those of the lowest frequencies, depend on the mesh. The four-phonon rates are sampled at random, so the lifetime and share of a mode that is scattered mostly that way can be far off.", "Tunnelling between branches is in the conductivity, and is left out of the shares of the heat and of the medians.", "The heat capacity and the diffusivity too are the vibrations' alone.", "Wavevectors q are in the reciprocal axes of the conventional cell.", "The values leave out spin–orbit coupling.", "The remaining notes are on the crystal's structure and ground state.", "With spin–orbit coupling a gap in r²SCAN is usually too narrow, so it needn't be nearer the real one than the gap without.", "r²SCAN can choose the wrong magnetic order, or give one to a crystal that really has none."], "caution": "The crystal's structure or ground state is in some doubt; see the notes after the results.", "values": {"conductivity_W_per_m_K": 4.9, "conductivity_by_axis_W_per_m_K": {"a": 5.0, "b": 5.0, "c": 4.8}, "isotopically_pure_conductivity_W_per_m_K": 5.0, "conductivity_in_100_nm_grains_W_per_m_K": 3.2, "conductivity_by_axis_within_one_100_nm_grain_W_per_m_K": {"a": 3.5, "b": 3.5, "c": 2.5}, "frequency_below_which_heat_is_carried_in_100_nm_grains_cm-1": {"50%": 56, "90%": 98}, "percent_of_heat_by_the_lowest_three_branches_in_100_nm_grains": 86, "lattice_thermal_diffusivity_mm2_per_s": 2.8, "isochoric_heat_capacity_MJ_per_m3_K": 1.74, "heat_carriers": {"median_free_path_nm": 48, "median_speed_km_per_s": 2.1, "median_lifetime_ps": 23, "percent_of_heat_capacity_that_carries_half_the_heat": 1.8}, "frequency_below_which_heat_is_carried_cm-1": {"50%": 49, "90%": 80}, "percent_of_heat_by_frequency_cm-1": {"0 to 20": 7, "20 to 40": 25, "40 to 60": 37, "60 to 80": 20, "80 to 100": 4, "100 to 120": 3, "over 120": 3}, "percent_of_heat_by_branch": {"1": 34, "2": 28, "3": 28, "4": 2, "5": 2, "6": 1, "7 to 18": 4}, "modes_that_carry_the_most_heat": [{"branch": 3, "at": "q = (0, 0, 1/9)", "equivalent_wavevectors": 2, "frequency_cm-1": 20, "speed_km_per_s": 4.0, "lifetime_ps": 220, "percent_of_heat": 4.0}, {"branch": 2, "at": "q = (0, 1/15, 1/9)", "equivalent_wavevectors": 6, "frequency_cm-1": 19, "speed_km_per_s": 2.6, "lifetime_ps": 110, "percent_of_heat": 2.2}, {"branch": 3, "at": "q = (1/15, 0, 0)", "equivalent_wavevectors": 6, "frequency_cm-1": 24, "speed_km_per_s": 4.2, "lifetime_ps": 34, "percent_of_heat": 2.1}, {"branch": 3, "at": "q = (1/15, 0, 1/9)", "equivalent_wavevectors": 6, "frequency_cm-1": 28, "speed_km_per_s": 3.6, "lifetime_ps": 48, "percent_of_heat": 1.9}, {"branch": 3, "at": "q = (1/15, 1/15, 1/9)", "equivalent_wavevectors": 12, "frequency_cm-1": 44, "speed_km_per_s": 3.6, "lifetime_ps": 23, "percent_of_heat": 1.5}, {"branch": 1, "at": "q = (1/15, 0, 1/9)", "equivalent_wavevectors": 6, "frequency_cm-1": 20, "speed_km_per_s": 2.8, "lifetime_ps": 56, "percent_of_heat": 1.3}, {"branch": 1, "at": "q = (1/15, 1/15, 1/9)", "equivalent_wavevectors": 12, "frequency_cm-1": 25, "speed_km_per_s": 2.7, "lifetime_ps": 36, "percent_of_heat": 1.3}, {"branch": 2, "at": "q = (1/15, 1/15, 1/9)", "equivalent_wavevectors": 12, "frequency_cm-1": 29, "speed_km_per_s": 2.9, "lifetime_ps": 27, "percent_of_heat": 1.1}], "heat_capacity_weighted_anharmonic_linewidth_percent_of_frequency": 2.3, "cubic_forces_at_classical_thermal_displacements_percent_of_harmonic": 20, "four_phonon_percent_of_heat_carrying_phonons_scattering": 15, "tunnelling_percent_of_conductivity": 2}, "structure": {"cell": {"a": 4.551, "c": 7.237}, "sites": [["Li", "1a", 0, 0, 0], ["Li", "2d", "1/3", "2/3", 0.1466], ["Gd", "1b", 0, 0, 0.5], ["Sb", "2d", "1/3", "2/3", 0.7503]], "relaxed_in": "r²SCAN", "starting_structure": "a calculated one, made by putting other elements into a structure from the Materials Project or the Crystallography Open Database and relaxing it with the learned potential PET-OMat"}, "ground_state": {"method": "r²SCAN", "program": "dft", "energy_above_hull_meV_per_atom": 0, "magnetic_order": "antiferromagnetic"}, "notes_on_the_results": {"notes": ["The forces are those of the antiferromagnetic state that was calculated, at 0 K. Its spins then have less symmetry than the crystal, so the fit averages the force constants over their domains, and misses the harmonic forces by 1.7%. Heat that the spins carry is left out, and so is their scattering of phonons. That scattering would lower the lattice's part, above all where the spins are disordered. In our test at 300 K, MnF₂, MnO and MnTe, and NiO and Fe₂O₃ with a U, came out at 0.7 to 1.4 times their measured conductivities, but Cr₂O₃ at 3.4 times.", "The conductivity would be 19% higher without four-phonon scattering, and 4% higher in the relaxation-time approximation.", "Our own correction for the longest sound waves, which phono3py's mesh samples poorly, gives 7% of the conductivity.", "The grains' walls are taken to scatter every phonon. The conductivity in grains includes 0.11 W/(m K) of tunnelling, which was calculated again with the walls' scattering added to the modes' widths. The values by axis within one grain include tunnelling.", "By the fitted force constants, the lowest optical mode at Γ is 94 cm⁻¹, moving the atoms mostly perpendicular to c, with 97% of its kinetic energy on Sb; and the lowest mode of the waves that double the cell, at A, is 43 cm⁻¹, moving the atoms mostly perpendicular to c, with 53% of its kinetic energy on Gd and 46% on Sb. A mode can be low because its atoms are heavy, so these shares needn't show which atom is held most loosely.", "A separate calculation of its harmonic spectrum, by frozen waves, found no imaginary mode at its own wavevectors.", "The remaining notes are on the crystal's structure and ground state.", "In r²SCAN, a gap as narrow as this crystal's is often half the real one, or less."]}, "run_times": {"this_property": ["Drawing of randomly displaced supercells: 1 s on 4 vCPUs (AMD EPYC).", "r²SCAN single point, 66 runs (spin-polarised): from 38 s (48 atoms, 18 k-points) to 4.7 min (60 atoms, 3×3×3 k-mesh) on 16 vCPUs, summing to 1.9 h.", "phono3py and FourPhonon, phonon Boltzmann transport with three-phonon scattering and randomly sampled four-phonon processes, after a fit of force constants to given forces (6 atoms, 2,025 three-phonon q-points): 3.3 min on 16 vCPUs (AMD EPYC).", "Together these used 31 vCPU-hours."]}}